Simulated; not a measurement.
{"series": "Core levels after adsorption of TiBr4 on α-Al₂O₃(0001)", "what_changes": "how the surface is ended", "about": "These values are gathered from the members' own records, and the series may have further members that aren't given here. A pair of members is compared in the methods that have both. The methods disagree on it if two put it in opposite orders, each by more than any stated margin, and it's otherwise too close to tell if one is within that margin. Signs are counted likewise. A percentage is null where the mean size is within the margin. Agreement between methods doesn't show that they're right.", "quantities": [{"quantity": "Ti 2p3/2 binding energy from the clean face's vacuum level, in eV", "methods_and_checks": ["Plane-wave PAW DFT in VASP 6.6.1, as the difference of total energies with and without a core hole, corrected on a surface for the hole's periodic images. Each functional takes the same structure, which r²SCAN+rVV10 in our DFT code relaxed, mostly from a learned potential's proposal. Each element's binding energies are tied to one measured line, so the functionals' agreement on their size shows little, and it's their changes between members that test them. The runs have a frozen core, and on our test molecules r²SCAN's 2p shifts of Al, Si, P and S were on average 6 to 7% larger than all-electron PySCF's, by up to 0.6 eV, and some metals' were off by as large a share or more. A small shift whose initial- and final-state parts nearly cancel can be off by a larger one. A member with unlike atoms of an element gives the sort that its note names. Unless the quantity names an element, that atom can be of another element from one member to the next, as the one that binds comes first. Outside metals each face has its own zero, its vacuum level, so a change of binding energy between faces includes that of their potentials, and spectra wouldn't show it as it stands. Members can differ in their site and coverage, and their own records have the known errors."], "members": [{"member": "bare α-Al₂O₃(0001)", "note": "2p3/2 of Ti in TiBr4, bonded to 4 Br, and to 3 O of the surface; its own record has a doubt; its sort is unchecked against measurements. Its energy was slow to settle, probably as electrons drifted into a level that the hole pulls down, so every functional's value may include some or all of that transfer. Its values, but for PBEsol's, are from a second start, which stops sooner, with less transfer of electrons, and where a transfer is real the first may be the better.", "HSE06": 463.29, "PBEsol": 462.64}, {"member": "hydroxylated α-Al₂O₃(0001), with 15.3 bridging OH per nm²", "note": "2p3/2 of Ti in TiBr4, bonded to 4 Br, and to 3 O of the surface; its own record has a doubt; its sort is unchecked against measurements. Its energy was slow to settle, probably as electrons drifted into a level that the hole pulls down, so every functional's value may include some or all of that transfer. Its values, but for PBEsol's, are from a second start, which stops sooner, with less transfer of electrons, and where a transfer is real the first may be the better.", "r²SCAN": 461.86, "HSE06": 461.9, "PBEsol": 461.45}]}, {"quantity": "shift from free TiBr4's Ti bonded to 4 Br, in eV", "methods_and_checks": ["Plane-wave PAW DFT in VASP 6.6.1, as the difference of total energies with and without a core hole, corrected on a surface for the hole's periodic images. Each functional takes the same structure, which r²SCAN+rVV10 in our DFT code relaxed, mostly from a learned potential's proposal. Each element's binding energies are tied to one measured line, so the functionals' agreement on their size shows little, and it's their changes between members that test them. The runs have a frozen core, and on our test molecules r²SCAN's 2p shifts of Al, Si, P and S were on average 6 to 7% larger than all-electron PySCF's, by up to 0.6 eV, and some metals' were off by as large a share or more. A small shift whose initial- and final-state parts nearly cancel can be off by a larger one. A member with unlike atoms of an element gives the sort that its note names. Unless the quantity names an element, that atom can be of another element from one member to the next, as the one that binds comes first. Outside metals each face has its own zero, its vacuum level, so a change of binding energy between faces includes that of their potentials, and spectra wouldn't show it as it stands. Members can differ in their site and coverage, and their own records have the known errors."], "members": [{"member": "bare α-Al₂O₃(0001)", "note": "2p3/2 of Ti in TiBr4, bonded to 4 Br, and to 3 O of the surface; counted from free TiBr4's Ti bonded to 4 Br; its own record has a doubt; its sort is unchecked against measurements. Its energy was slow to settle, probably as electrons drifted into a level that the hole pulls down, so every functional's value may include some or all of that transfer. Its values, but for PBEsol's, are from a second start, which stops sooner, with less transfer of electrons, and where a transfer is real the first may be the better.", "HSE06": -0.8, "PBEsol": -1.12}, {"member": "hydroxylated α-Al₂O₃(0001), with 15.3 bridging OH per nm²", "note": "2p3/2 of Ti in TiBr4, bonded to 4 Br, and to 3 O of the surface; counted from free TiBr4's Ti bonded to 4 Br; its own record has a doubt; its sort is unchecked against measurements. Its energy was slow to settle, probably as electrons drifted into a level that the hole pulls down, so every functional's value may include some or all of that transfer. Its values, but for PBEsol's, are from a second start, which stops sooner, with less transfer of electrons, and where a transfer is real the first may be the better.", "r²SCAN": -2.28, "HSE06": -2.19, "PBEsol": -2.31}]}, {"quantity": "Br 3d5/2 binding energy from the clean face's vacuum level, in eV", "methods_and_checks": ["Plane-wave PAW DFT in VASP 6.6.1, as the difference of total energies with and without a core hole, corrected on a surface for the hole's periodic images. Each functional takes the same structure, which r²SCAN+rVV10 in our DFT code relaxed, mostly from a learned potential's proposal. Each element's binding energies are tied to one measured line, so the functionals' agreement on their size shows little, and it's their changes between members that test them. The runs have a frozen core, and on our test molecules r²SCAN's 2p shifts of Al, Si, P and S were on average 6 to 7% larger than all-electron PySCF's, by up to 0.6 eV, and some metals' were off by as large a share or more. A small shift whose initial- and final-state parts nearly cancel can be off by a larger one. A member with unlike atoms of an element gives the sort that its note names. Unless the quantity names an element, that atom can be of another element from one member to the next, as the one that binds comes first. Outside metals each face has its own zero, its vacuum level, so a change of binding energy between faces includes that of their potentials, and spectra wouldn't show it as it stands. Members can differ in their site and coverage, and their own records have the known errors."], "members": [{"member": "bare α-Al₂O₃(0001)", "note": "3d5/2 of Br in TiBr4, bonded to Ti, and to Al of the surface; the mean of 2 at 74.35 and 1 at 74.91 in r²SCAN; its own record has a doubt; its sort is unchecked against measurements", "r²SCAN": 74.53, "HSE06": 74.59, "PBEsol": 74.56}, {"member": "hydroxylated α-Al₂O₃(0001), with 15.3 bridging OH per nm²", "note": "3d5/2 of Br in TiBr4, bonded to Ti; its sort is unchecked against measurements", "r²SCAN": 72.34, "HSE06": 72.37, "PBEsol": 72.42}], "agreement": {"margin": 0.1, "all methods": {"on_each_member's_sign": {"agree": 2, "disagree": 0}, "on_each_pair's_order": {"agree": 1, "disagree": 0}}, "HSE06 against r²SCAN": {"on_each_member's_sign": {"agree": 2, "disagree": 0}, "on_each_pair's_order": {"agree": 1, "disagree": 0}, "mean_difference": 0.045, "mean_absolute_difference_as_percent_of_the_mean_size": 0.1, "mean_absolute_difference_in_changes_between_members_as_percent_of_their_mean_size": 1.4}, "PBEsol against r²SCAN": {"on_each_member's_sign": {"agree": 2, "disagree": 0}, "on_each_pair's_order": {"agree": 1, "disagree": 0}, "mean_difference": 0.055, "mean_absolute_difference_as_percent_of_the_mean_size": 0.1, "mean_absolute_difference_in_changes_between_members_as_percent_of_their_mean_size": 2.3}}}, {"quantity": "shift from free TiBr4's Br bonded to Ti, in eV", "methods_and_checks": ["Plane-wave PAW DFT in VASP 6.6.1, as the difference of total energies with and without a core hole, corrected on a surface for the hole's periodic images. Each functional takes the same structure, which r²SCAN+rVV10 in our DFT code relaxed, mostly from a learned potential's proposal. Each element's binding energies are tied to one measured line, so the functionals' agreement on their size shows little, and it's their changes between members that test them. The runs have a frozen core, and on our test molecules r²SCAN's 2p shifts of Al, Si, P and S were on average 6 to 7% larger than all-electron PySCF's, by up to 0.6 eV, and some metals' were off by as large a share or more. A small shift whose initial- and final-state parts nearly cancel can be off by a larger one. A member with unlike atoms of an element gives the sort that its note names. Unless the quantity names an element, that atom can be of another element from one member to the next, as the one that binds comes first. Outside metals each face has its own zero, its vacuum level, so a change of binding energy between faces includes that of their potentials, and spectra wouldn't show it as it stands. Members can differ in their site and coverage, and their own records have the known errors."], "members": [{"member": "bare α-Al₂O₃(0001)", "note": "3d5/2 of Br in TiBr4, bonded to Ti, and to Al of the surface; the mean of 2 at -1.70 and 1 at -1.13 in r²SCAN; counted from free TiBr4's Br bonded to Ti; its own record has a doubt; its sort is unchecked against measurements", "r²SCAN": -1.51, "HSE06": -1.49, "PBEsol": -1.49}, {"member": "hydroxylated α-Al₂O₃(0001), with 15.3 bridging OH per nm²", "note": "3d5/2 of Br in TiBr4, bonded to Ti; counted from free TiBr4's Br bonded to Ti; its sort is unchecked against measurements", "r²SCAN": -3.7, "HSE06": -3.72, "PBEsol": -3.62}], "agreement": {"margin": 0.1, "all methods": {"on_each_member's_sign": {"agree": 2, "disagree": 0}, "on_each_pair's_order": {"agree": 1, "disagree": 0}}, "HSE06 against r²SCAN": {"on_each_member's_sign": {"agree": 2, "disagree": 0}, "on_each_pair's_order": {"agree": 1, "disagree": 0}, "mean_difference": 0.0, "mean_absolute_difference_as_percent_of_the_mean_size": 0.8, "mean_absolute_difference_in_changes_between_members_as_percent_of_their_mean_size": 1.8}, "PBEsol against r²SCAN": {"on_each_member's_sign": {"agree": 2, "disagree": 0}, "on_each_pair's_order": {"agree": 1, "disagree": 0}, "mean_difference": 0.05, "mean_absolute_difference_as_percent_of_the_mean_size": 1.9, "mean_absolute_difference_in_changes_between_members_as_percent_of_their_mean_size": 2.7}}}, {"quantity": "shift from the substrate's own line, of a surface atom that the species has changed, in eV", "methods_and_checks": ["Plane-wave PAW DFT in VASP 6.6.1, as the difference of total energies with and without a core hole, corrected on a surface for the hole's periodic images. Each functional takes the same structure, which r²SCAN+rVV10 in our DFT code relaxed, mostly from a learned potential's proposal. Each element's binding energies are tied to one measured line, so the functionals' agreement on their size shows little, and it's their changes between members that test them. The runs have a frozen core, and on our test molecules r²SCAN's 2p shifts of Al, Si, P and S were on average 6 to 7% larger than all-electron PySCF's, by up to 0.6 eV, and some metals' were off by as large a share or more. A small shift whose initial- and final-state parts nearly cancel can be off by a larger one. A member with unlike atoms of an element gives the sort that its note names. Unless the quantity names an element, that atom can be of another element from one member to the next, as the one that binds comes first. Outside metals each face has its own zero, its vacuum level, so a change of binding energy between faces includes that of their potentials, and spectra wouldn't show it as it stands. Members can differ in their site and coverage, and their own records have the known errors."], "members": [{"member": "bare α-Al₂O₃(0001)", "note": "1s of surface O bonded to 3 Al, and to Ti of the species; the mean of 1 at 0.68 and 2 at 0.98 in r²SCAN; its own record has a doubt; its sort is unchecked against measurements", "r²SCAN": 0.88, "HSE06": 0.96, "PBEsol": 0.83}, {"member": "hydroxylated α-Al₂O₃(0001), with 15.3 bridging OH per nm²", "note": "1s of surface O bonded to H and 2 Al, and to Ti of the species; its sort is unchecked against measurements", "r²SCAN": 1.74, "HSE06": 1.8, "PBEsol": 1.62}], "agreement": {"margin": 0.1, "all methods": {"on_each_member's_sign": {"agree": 2, "disagree": 0}, "on_each_pair's_order": {"agree": 1, "disagree": 0}}, "HSE06 against r²SCAN": {"on_each_member's_sign": {"agree": 2, "disagree": 0}, "on_each_pair's_order": {"agree": 1, "disagree": 0}, "mean_difference": 0.07, "mean_absolute_difference_as_percent_of_the_mean_size": 5.3, "mean_absolute_difference_in_changes_between_members_as_percent_of_their_mean_size": 2.3}, "PBEsol against r²SCAN": {"on_each_member's_sign": {"agree": 2, "disagree": 0}, "on_each_pair's_order": {"agree": 1, "disagree": 0}, "mean_difference": -0.085, "mean_absolute_difference_as_percent_of_the_mean_size": 6.5, "mean_absolute_difference_in_changes_between_members_as_percent_of_their_mean_size": 8.1}}}]}